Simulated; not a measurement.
{"formula": "Ca2Ni3AgAs4", "space_group": "P-4m2", "property": "relaxed structure and formation energy", "method": {"name": "r²SCAN", "program": "dft", "known_error": "On compounds other than oxides and halides in our tests, it missed measured formation enthalpies by 0.06 eV per atom and volumes by 1.6% on average. Its competing phases and elements may have used any of our builds. Put on one zero, their energies agreed within 0.13 meV per atom in nine of ten, but about one magnetic run in fifty ended in another state."}, "notes": ["A learned potential took the relaxation's first steps, and DFT finished it. No distortion of lower symmetry was looked for, except any that an order of spins or orbitals brings, so the crystal may be unstable against one.", "The hull is built from a list of measured and predicted phases of these elements, in the same method. Most of those were relaxed by a learned potential and then loosely by DFT, which in a few left the potential's cell as it was.", "In our tests the cohesive energies of 22 transition metals missed by 0.4 eV per atom on average, and a compound carries its elements' errors in proportion.", "The states at the Fermi level are averaged over about 0.1 eV.", "A label such as Ni1 counts that element's sites, in the structure's order.", "Our list of phases has no other structure of this formula, so none was compared."], "structure": {"cell": {"a": 4.198, "c": 9.812}, "sites": [["Ca", "2g", 0, 0.5, 0.2579], ["Ni", "1a", 0, 0, 0], ["Ni", "2g", 0, 0.5, 0.6133], ["Ag", "1b", 0.5, 0.5, 0], ["As", "1c", 0.5, 0.5, 0.5], ["As", "1d", 0, 0, 0.5], ["As", "2g", 0, 0.5, 0.8499]], "relaxed_in": "r²SCAN", "before_relaxation": {"source": "a calculated one from the Alexandria database", "space_group": "P-4m2", "cell": {"a": 4.228, "c": 9.951}, "sites": [["Ca", "2g", 0, 0.5, 0.2566], ["Ni", "1a", 0, 0, 0], ["Ni", "2g", 0, 0.5, 0.6151], ["Ag", "1b", 0.5, 0.5, 0], ["As", "1c", 0.5, 0.5, 0.5], ["As", "1d", 0, 0, 0.5], ["As", "2g", 0, 0.5, 0.8496]]}}, "values": {"formation_energy_eV_per_atom": -0.638, "energy_above_hull_meV_per_atom": 55, "cohesive_energy_eV_per_atom": 3.89, "band_gap_eV": 0.0, "states_at_fermi_level_per_eV_per_atom": 0.33, "unenhanced_sommerfeld_coefficient_mJ_per_K2_per_mol_of_atoms": 0.78, "density_g_per_cm3": 6.37, "volume_Å3_per_atom": 17.29, "magnetic_order": "none", "dimensions_of_bonding": 3, "is_polar": false, "nearest_neighbours_Å": {"Ni–As": 2.32, "Ag–As": 2.56, "Ca–As": 3.15}, "neighbours": {"Ca": "8 As (4 at 3.15 and 4 at 3.17 Å), 6 Ni (4 at 3.23 and 2 at 3.29 Å) and 2 Ag at 3.29 Å", "Ni1": "4 As at 2.56 Å, 4 Ag at 2.97 Å and 4 Ca at 3.29 Å [NiAs₄ tetrahedron]", "Ni2": "5 As (1 at 2.32 and 4 at 2.38 Å) [distorted NiAs₅ square pyramid]", "Ag": "4 As at 2.56 Å, 4 Ni at 2.97 Å and 4 Ca at 3.29 Å [AgAs₄ tetrahedron]", "As1 and As2": "4 Ni at 2.38 Å and 4 Ca at 3.17 Å", "As3": "3 Ni (1 at 2.32 and 2 at 2.56 Å), 2 Ag at 2.56 Å and 4 Ca at 3.15 Å"}, "shortest_distances_of_other_pairs_Å": {"Ni–Ni": 3.71}, "lowest_mixture_of_other_formulas": [{"formula": "CaNi2As2", "space_group": "I4/mmm", "share_of_atoms": 0.5, "formation_energy_eV_per_atom": -0.726, "structure_is_from": "the Materials Project"}, {"formula": "CaAgAs", "space_group": "P-62m", "share_of_atoms": 0.3, "formation_energy_eV_per_atom": -0.902, "structure_is_from": "the Materials Project"}, {"formula": "Ni11As8", "space_group": "P4_12_12", "share_of_atoms": 0.136, "formation_energy_eV_per_atom": -0.309, "structure_is_from": "the Materials Project"}, {"formula": "NiAs2", "space_group": "Pnnm", "share_of_atoms": 0.064, "formation_energy_eV_per_atom": -0.28, "structure_is_from": "the Materials Project"}], "energy_above_that_mixture_meV_per_atom": 55}, "notes_on_the_results": {"notes": ["Through its 8 As, Ca shares faces with 4 Ca and 5 Ni, edges with 4 Ca, 2 Ni and 2 Ag, and corners with 4 Ca, 8 Ni and 4 Ag. Through its 4 As, Ni1 shares edges with 4 Ca and 4 Ag, and corners with 8 Ca and 8 Ni (Ni–As–Ni 110 to 125°). Through its 5 As, Ni2 shares faces with 5 Ca, edges with 4 Ni, and corners with 4 Ca, 6 Ni (Ni–As–Ni 124 to 125°) and 2 Ag. Through its 4 As, Ag shares edges with 4 Ca and 4 Ni, and corners with 8 Ca, 4 Ni and 4 Ag (Ag–As–Ag 110°).", "The formation energy is relative to fcc Ca, ferromagnetic fcc Ni, fcc Ag and black As (not its usual form).", "No lower state came from starting with parallel or opposed spins."]}, "run_times": {"relaxation_and_ground_state": ["The learned potential PET-OMat, first guess at the structure, which DFT may not use (10 atoms): 8 s on 4 vCPUs (Intel Xeon).", "r²SCAN single point, 10 runs: from 12 s (10 atoms, 196 k-points, light settings) to 73 s (20 atoms, 98 k-points, spin-polarised, light settings) on 4 vCPUs (AMD EPYC), summing to 5.1 min.", "r²SCAN single point (20 atoms, 128 k-points, spin-polarised, light settings): 37 s on 16 vCPUs (AMD EPYC).", "r²SCAN relaxation, 2 runs (10 atoms): 12 s (256 k-points, 5 steps) and 18 s (576 k-points, 3 steps) on 16 vCPUs (AMD EPYC).", "r²SCAN single point with band energies (10 atoms, 256 k-points, bands at 144 k-points): 17 s on 16 vCPUs (AMD EPYC).", "Together these used 43 vCPU-minutes."]}}